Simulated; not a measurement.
{"series": "Selective deposition: a layer of Et₂S [diethyl sulfide] on each surface", "what_changes": "the surface", "about": "These values are gathered from the members' own records, and the series may have further members that aren't given here. A pair of members is compared in the methods that have both. The methods disagree on it if two put it in opposite orders, each by more than any stated margin, and it's otherwise too close to tell if one is within that margin. Signs are counted likewise. A percentage is null where the mean size is within the margin. Agreement between methods doesn't show that they're right.", "quantities": [{"quantity": "the energy of adding the first molecule, in eV", "methods_and_checks": [{"for": ["amorphous HfO₂ with 6.7 OH per nm²"], "about": "Plane-wave PAW DFT on slabs in the DFT code, with no zero-point terms. Learned potentials proposed the packings, r²SCAN+rVV10 relaxed them, and any other method is a single point on those. Each energy is that of its own equation, and the full layer is by our own criterion. A lower packing may exist. This method's transition states missed our check against measurements: r²SCAN+rVV10 put 18 of 19, mostly of small molecules on silicon and metals, lower against the gas than experiments do, and was off by 0.38 eV on average (76% of their mean size, or 3.7 decades in a rate at 250 °C), and rev-vdW-DF2 by 0.30 eV (59%). A second check judged r²SCAN+rVV10's mean errors by pass marks that we fixed beforehand. Its measurements are mostly of small molecules, and its desorptions mostly of weakly bound ones, near 200 K. The 55 free-energy barriers to desorption from metals were 22% off, mostly too high, which passes, but is no better than guessing one value for all (rev-vdW-DF2 was 30% off, mostly too low, and misses). Without Au and Ag r²SCAN+rVV10's error is 32%, which would miss. The 31 on bare oxides and graphite were 18% off, which passes (rev-vdW-DF2 was 29% off, and misses). The 20 prefactors of desorption were 1.5 decades off, mostly too high, which only just passes, but is no better than guessing one value for all. The 16 free-energy barriers to a first reaction on metals were 26% off, mostly too low, which misses (rev-vdW-DF2 was 26% off, mostly too low, and misses). The 14 free-energy barriers to a layer's decomposition on metals were 51% off, mostly too high, which misses, and is no better than guessing one value for all (rev-vdW-DF2 was 50% off, and misses). The worst was four times too high, in a perfect layer that left its fragments no free site, and 3 more layers gave no value. The 10 chances that a precursor reacts at a collision were 4.2 decades off, too high in 8, which misses, and is no better than guessing one value for all (rev-vdW-DF2 was 4.0 decades off, too high in 8, and misses). About half of those references are our estimates from the dose that saturates a face, whereas the calculation is for its best site. The 12 chances that H₂ or CH₄ reacts at a collision with a metal were 1.6 decades off, too high in 12, which passes (rev-vdW-DF2 was 1.0 decades off, too high in 10, and passes). The 43 full layers' densities were 27% off, which misses. On metals the outcome was right for 42 of 43 molecules that react on heating, and 18 of 27 that leave whole, which misses. Another 5 of its slowest cases hadn't ended. No rate was checked for a precursor of Mo, Ru or Hf, on a native oxide, or for any precursor on a layer. These are calculated steps on ideal slabs, and no forecast of whether or where a film grows, even where the methods agree. A rule that we built on such steps called 22 of 50 published cases of selective deposition rightly (44%), where always saying “no selectivity” gets 25."}, {"for": ["bare Cu(111)", "bare Mo(110)", "bare Ru(0001)", "bare TiN(100)", "bare W(110)"], "about": "Plane-wave PAW DFT on slabs in the DFT code, with no zero-point terms. Learned potentials proposed the packings, r²SCAN+rVV10 relaxed them, and any other method is a single point on those. Each energy is that of its own equation, and the full layer is by our own criterion. A lower packing may exist. This method's transition states missed our check against measurements: r²SCAN+rVV10 put 18 of 19, mostly of small molecules on silicon and metals, lower against the gas than experiments do, and was off by 0.38 eV on average (76% of their mean size, or 3.7 decades in a rate at 250 °C), and rev-vdW-DF2 by 0.30 eV (59%). A second check judged r²SCAN+rVV10's mean errors by pass marks that we fixed beforehand. Its measurements are mostly of small molecules, and its desorptions mostly of weakly bound ones, near 200 K. The 55 free-energy barriers to desorption from metals were 22% off, mostly too high, which passes, but is no better than guessing one value for all (rev-vdW-DF2 was 30% off, mostly too low, and misses). Without Au and Ag r²SCAN+rVV10's error is 32%, which would miss. The 31 on bare oxides and graphite were 18% off, which passes (rev-vdW-DF2 was 29% off, and misses). The 20 prefactors of desorption were 1.5 decades off, mostly too high, which only just passes, but is no better than guessing one value for all. The 16 free-energy barriers to a first reaction on metals were 26% off, mostly too low, which misses (rev-vdW-DF2 was 26% off, mostly too low, and misses). The 14 free-energy barriers to a layer's decomposition on metals were 51% off, mostly too high, which misses, and is no better than guessing one value for all (rev-vdW-DF2 was 50% off, and misses). The worst was four times too high, in a perfect layer that left its fragments no free site, and 3 more layers gave no value. The 10 chances that a precursor reacts at a collision were 4.2 decades off, too high in 8, which misses, and is no better than guessing one value for all (rev-vdW-DF2 was 4.0 decades off, too high in 8, and misses). About half of those references are our estimates from the dose that saturates a face, whereas the calculation is for its best site. The 12 chances that H₂ or CH₄ reacts at a collision with a metal were 1.6 decades off, too high in 12, which passes (rev-vdW-DF2 was 1.0 decades off, too high in 10, and passes). The 43 full layers' densities were 27% off, which misses. On metals the outcome was right for 42 of 43 molecules that react on heating, and 18 of 27 that leave whole, which misses. Another 5 of its slowest cases hadn't ended. No rate was checked for a precursor of Mo, Ru or Hf, on a native oxide, or for any precursor on a layer. The agreement is also counted without RPBE, for lack of a dispersion term. These are calculated steps on ideal slabs, and no forecast of whether or where a film grows, even where the methods agree. A rule that we built on such steps called 22 of 50 published cases of selective deposition rightly (44%), where always saying “no selectivity” gets 25."}], "members": [{"member": "amorphous HfO₂ with 6.7 OH per nm²", "note": "Et₂S → Et₂S*, up to 2.5 per nm². Its own record lists a doubt.", "r²SCAN+rVV10": -1.21, "rev-vdW-DF2": -1.03, "optB88-vdW": -1.27, "HSE06-D3(BJ)": -1.36, "ωB97M-V": -1.28}, {"member": "bare Cu(111)", "note": "Et₂S → C₄H₉S* + ½ H₂ (scission of one of its C–H bonds), up to 2.7 per nm². Its own record lists a doubt.", "r²SCAN+rVV10": -0.41, "rev-vdW-DF2": -0.05, "optB88-vdW": -0.04, "RPBE": 1.2}, {"member": "bare Mo(110)", "note": "Et₂S → C₂H₅S* + C₂H₅*, up to 2.6 per nm².", "r²SCAN+rVV10": -3.91, "rev-vdW-DF2": -3.54, "optB88-vdW": -3.4, "RPBE": -2.16}, {"member": "bare Ru(0001)", "note": "Et₂S → C₂H₅S* + C₂H₅*, up to 2.5 per nm². Its own record lists a doubt.", "r²SCAN+rVV10": -3.37, "rev-vdW-DF2": -2.95, "optB88-vdW": -2.78, "RPBE": -1.52}, {"member": "bare TiN(100)", "note": "Et₂S → C₂H₅S* + C₂H₅*, up to 2.2 per nm². Its own record lists a doubt.", "r²SCAN+rVV10": -1.61, "rev-vdW-DF2": -1.19, "optB88-vdW": -1.43, "RPBE": -0.08}, {"member": "bare W(110)", "note": "Et₂S → C₂H₅S* + C₂H₅*, up to 2.7 per nm².", "r²SCAN+rVV10": -3.65, "rev-vdW-DF2": -3.19, "optB88-vdW": -3.03, "RPBE": -1.78}], "agreement": {"margin": 0.03, "all methods but RPBE": {"on_each_member's_sign": {"agree": 6, "disagree": 0}, "on_each_pair's_order": {"agree": 15, "disagree": 0}}, "all methods": {"on_each_member's_sign": {"agree": 5, "disagree": 1}, "on_each_pair's_order": {"agree": 15, "disagree": 0}}, "rev-vdW-DF2 against r²SCAN+rVV10": {"on_each_member's_sign": {"agree": 6, "disagree": 0}, "on_each_pair's_order": {"agree": 15, "disagree": 0}, "mean_difference": 0.368, "mean_absolute_difference_as_percent_of_the_mean_size": 15.6, "mean_absolute_difference_in_changes_between_members_as_percent_of_their_mean_size": 6.1}, "optB88-vdW against r²SCAN+rVV10": {"on_each_member's_sign": {"agree": 6, "disagree": 0}, "on_each_pair's_order": {"agree": 15, "disagree": 0}, "mean_difference": 0.368, "mean_absolute_difference_as_percent_of_the_mean_size": 16.5, "mean_absolute_difference_in_changes_between_members_as_percent_of_their_mean_size": 17.9}, "RPBE against r²SCAN+rVV10": {"on_each_member's_sign": {"agree": 4, "disagree": 1}, "on_each_pair's_order": {"agree": 10, "disagree": 0}, "mean_difference": 1.72, "mean_absolute_difference_as_percent_of_the_mean_size": 66.5, "mean_absolute_difference_in_changes_between_members_as_percent_of_their_mean_size": 10.2}}}, {"quantity": "the mean energy of adding a molecule, up to the full layer, in eV", "methods_and_checks": [{"for": ["amorphous HfO₂ with 6.7 OH per nm²"], "about": "Plane-wave PAW DFT on slabs in the DFT code, with no zero-point terms. Learned potentials proposed the packings, r²SCAN+rVV10 relaxed them, and any other method is a single point on those. Each energy is that of its own equation, and the full layer is by our own criterion. A lower packing may exist. This method's transition states missed our check against measurements: r²SCAN+rVV10 put 18 of 19, mostly of small molecules on silicon and metals, lower against the gas than experiments do, and was off by 0.38 eV on average (76% of their mean size, or 3.7 decades in a rate at 250 °C), and rev-vdW-DF2 by 0.30 eV (59%). A second check judged r²SCAN+rVV10's mean errors by pass marks that we fixed beforehand. Its measurements are mostly of small molecules, and its desorptions mostly of weakly bound ones, near 200 K. The 55 free-energy barriers to desorption from metals were 22% off, mostly too high, which passes, but is no better than guessing one value for all (rev-vdW-DF2 was 30% off, mostly too low, and misses). Without Au and Ag r²SCAN+rVV10's error is 32%, which would miss. The 31 on bare oxides and graphite were 18% off, which passes (rev-vdW-DF2 was 29% off, and misses). The 20 prefactors of desorption were 1.5 decades off, mostly too high, which only just passes, but is no better than guessing one value for all. The 16 free-energy barriers to a first reaction on metals were 26% off, mostly too low, which misses (rev-vdW-DF2 was 26% off, mostly too low, and misses). The 14 free-energy barriers to a layer's decomposition on metals were 51% off, mostly too high, which misses, and is no better than guessing one value for all (rev-vdW-DF2 was 50% off, and misses). The worst was four times too high, in a perfect layer that left its fragments no free site, and 3 more layers gave no value. The 10 chances that a precursor reacts at a collision were 4.2 decades off, too high in 8, which misses, and is no better than guessing one value for all (rev-vdW-DF2 was 4.0 decades off, too high in 8, and misses). About half of those references are our estimates from the dose that saturates a face, whereas the calculation is for its best site. The 12 chances that H₂ or CH₄ reacts at a collision with a metal were 1.6 decades off, too high in 12, which passes (rev-vdW-DF2 was 1.0 decades off, too high in 10, and passes). The 43 full layers' densities were 27% off, which misses. On metals the outcome was right for 42 of 43 molecules that react on heating, and 18 of 27 that leave whole, which misses. Another 5 of its slowest cases hadn't ended. No rate was checked for a precursor of Mo, Ru or Hf, on a native oxide, or for any precursor on a layer. These are calculated steps on ideal slabs, and no forecast of whether or where a film grows, even where the methods agree. A rule that we built on such steps called 22 of 50 published cases of selective deposition rightly (44%), where always saying “no selectivity” gets 25."}, {"for": ["bare Cu(111)", "bare Mo(110)", "bare Ru(0001)", "bare TiN(100)", "bare W(110)"], "about": "Plane-wave PAW DFT on slabs in the DFT code, with no zero-point terms. Learned potentials proposed the packings, r²SCAN+rVV10 relaxed them, and any other method is a single point on those. Each energy is that of its own equation, and the full layer is by our own criterion. A lower packing may exist. This method's transition states missed our check against measurements: r²SCAN+rVV10 put 18 of 19, mostly of small molecules on silicon and metals, lower against the gas than experiments do, and was off by 0.38 eV on average (76% of their mean size, or 3.7 decades in a rate at 250 °C), and rev-vdW-DF2 by 0.30 eV (59%). A second check judged r²SCAN+rVV10's mean errors by pass marks that we fixed beforehand. Its measurements are mostly of small molecules, and its desorptions mostly of weakly bound ones, near 200 K. The 55 free-energy barriers to desorption from metals were 22% off, mostly too high, which passes, but is no better than guessing one value for all (rev-vdW-DF2 was 30% off, mostly too low, and misses). Without Au and Ag r²SCAN+rVV10's error is 32%, which would miss. The 31 on bare oxides and graphite were 18% off, which passes (rev-vdW-DF2 was 29% off, and misses). The 20 prefactors of desorption were 1.5 decades off, mostly too high, which only just passes, but is no better than guessing one value for all. The 16 free-energy barriers to a first reaction on metals were 26% off, mostly too low, which misses (rev-vdW-DF2 was 26% off, mostly too low, and misses). The 14 free-energy barriers to a layer's decomposition on metals were 51% off, mostly too high, which misses, and is no better than guessing one value for all (rev-vdW-DF2 was 50% off, and misses). The worst was four times too high, in a perfect layer that left its fragments no free site, and 3 more layers gave no value. The 10 chances that a precursor reacts at a collision were 4.2 decades off, too high in 8, which misses, and is no better than guessing one value for all (rev-vdW-DF2 was 4.0 decades off, too high in 8, and misses). About half of those references are our estimates from the dose that saturates a face, whereas the calculation is for its best site. The 12 chances that H₂ or CH₄ reacts at a collision with a metal were 1.6 decades off, too high in 12, which passes (rev-vdW-DF2 was 1.0 decades off, too high in 10, and passes). The 43 full layers' densities were 27% off, which misses. On metals the outcome was right for 42 of 43 molecules that react on heating, and 18 of 27 that leave whole, which misses. Another 5 of its slowest cases hadn't ended. No rate was checked for a precursor of Mo, Ru or Hf, on a native oxide, or for any precursor on a layer. The agreement is also counted without RPBE, for lack of a dispersion term. These are calculated steps on ideal slabs, and no forecast of whether or where a film grows, even where the methods agree. A rule that we built on such steps called 22 of 50 published cases of selective deposition rightly (44%), where always saying “no selectivity” gets 25."}], "members": [{"member": "amorphous HfO₂ with 6.7 OH per nm²", "note": "Et₂S → Et₂S*, up to 2.5 per nm². Its own record lists a doubt.", "r²SCAN+rVV10": -0.9, "rev-vdW-DF2": -0.76, "optB88-vdW": -0.99, "HSE06-D3(BJ)": -1.0, "ωB97M-V": -0.95}, {"member": "bare Cu(111)", "note": "Et₂S → C₄H₉S* + ½ H₂ (scission of one of its C–H bonds), up to 2.7 per nm². Its own record lists a doubt.", "r²SCAN+rVV10": -0.26, "rev-vdW-DF2": -0.01, "optB88-vdW": -0.09, "RPBE": 1.37}, {"member": "bare Mo(110)", "note": "Et₂S → C₂H₅S* + C₂H₅*, up to 2.6 per nm².", "r²SCAN+rVV10": -3.5, "rev-vdW-DF2": -3.17, "optB88-vdW": -3.11, "RPBE": -1.59}, {"member": "bare Ru(0001)", "note": "Et₂S → C₂H₅S* + C₂H₅*, up to 2.5 per nm². Its own record lists a doubt.", "r²SCAN+rVV10": -3.01, "rev-vdW-DF2": -2.6, "optB88-vdW": -2.48, "RPBE": -0.94}, {"member": "bare TiN(100)", "note": "Et₂S → C₂H₅S* + C₂H₅*, up to 2.2 per nm². Its own record lists a doubt.", "r²SCAN+rVV10": -1.53, "rev-vdW-DF2": -1.12, "optB88-vdW": -1.4, "RPBE": 0.3}, {"member": "bare W(110)", "note": "Et₂S → C₂H₅S* + C₂H₅*, up to 2.7 per nm².", "r²SCAN+rVV10": -3.32, "rev-vdW-DF2": -2.95, "optB88-vdW": -2.9, "RPBE": -1.37}], "agreement": {"margin": 0.03, "all methods but RPBE": {"on_each_member's_sign": {"agree": 5, "disagree": 0, "too_close_to_tell": 1}, "on_each_pair's_order": {"agree": 15, "disagree": 0}}, "all methods": {"on_each_member's_sign": {"agree": 4, "disagree": 2}, "on_each_pair's_order": {"agree": 15, "disagree": 0}}, "rev-vdW-DF2 against r²SCAN+rVV10": {"on_each_member's_sign": {"agree": 5, "disagree": 0, "too_close_to_tell": 1}, "on_each_pair's_order": {"agree": 15, "disagree": 0}, "mean_difference": 0.318, "mean_absolute_difference_as_percent_of_the_mean_size": 15.3, "mean_absolute_difference_in_changes_between_members_as_percent_of_their_mean_size": 7.5}, "optB88-vdW against r²SCAN+rVV10": {"on_each_member's_sign": {"agree": 6, "disagree": 0}, "on_each_pair's_order": {"agree": 15, "disagree": 0}, "mean_difference": 0.258, "mean_absolute_difference_as_percent_of_the_mean_size": 13.8, "mean_absolute_difference_in_changes_between_members_as_percent_of_their_mean_size": 16.8}, "RPBE against r²SCAN+rVV10": {"on_each_member's_sign": {"agree": 3, "disagree": 2}, "on_each_pair's_order": {"agree": 10, "disagree": 0}, "mean_difference": 1.88, "mean_absolute_difference_as_percent_of_the_mean_size": 80.8, "mean_absolute_difference_in_changes_between_members_as_percent_of_their_mean_size": 12.1}}}]}